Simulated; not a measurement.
{"fragment": "I", "formula": "I", "covered_by": "N*, 14 in the cell, or 12.1 a nm²", "face": "Al₃Sc(111)", "about": "Part of a network of reactions for the thermal atomic layer deposition of Al3Sc on itself. The slab was cut from the crystal at rev-vdW-DF2's lattice (a = 4.094 Å), and is 7.3 Å thick, with its lowest 50% of atoms held and Al and Sc outermost. In rev-vdW-DF2 it had the lowest surface energy of 9 endings of 5 low-index faces that aren't polar, each in its smallest cell, at chemical potentials midway between those of the film's equilibria with its two neighbouring solids. In rev-vdW-DF2's tests of this slab with Cl, CO and an adatom, a finer k-mesh than the energies' moved an energy of adsorption by up to 0.03 eV (2.3%), a wider cell (where the site was the same) by 0.04 eV (2.8%), and more held layers by 0.11 eV (7.6%), where the percentages are of those energies' mean size.", "method": "Plane-wave PAW DFT in our DFT code. rev-vdW-DF2 made the structures and vibrations, from starts that learned potentials proposed, and r²SCAN+rVV10, optB88-vdW and RPBE are single points on those structures. optB88-vdW is close kin to rev-vdW-DF2, so their agreement shows little. RPBE has no dispersion, so it binds large fragments too weakly, to the slab and to each other. A star marks what is adsorbed. Energies are electronic, with no zero-point energy unless they say so. PET-MAD ran with D3 dispersion. The slab is Al48Sc16, with its lowest 32 atoms held, in a cell of 1.16 nm² by 25 Å, with a dipole correction. Its k-mesh is 2×2 shifted for structures and 3×3 shifted for energies, which are extrapolated from a Gaussian smearing of 0.2 eV. Each energy had a search for lower electronic states. rev-vdW-DF2's also tested for a magnet, and the other methods have spin only where it found one. In a bond or a structure the slab's atoms are marked (s) and the layer's (l), and z is from the slab's highest atom under the layer alone. Atoms count as bonded within 1.22 times the sum of their covalent radii plus 0.1 Å, and hollows of different stacking aren't told apart. Wavenumbers are with the slab held still, so by the reduced mass the stretch of a bond to one of its atoms is too low, by up to about half where that atom is much the lighter. The layer is held still too, so the stretch of a heavy atom's bond to one of its light atoms can be several times too low. The layer's copies are spectators, and whatever the equation names is added to them. Every structure has that same count, which stay whole on the slab but are arranged anew, and its energy is taken against the layer alone, as its own search arranged it, which needn't be the lowest way. What is added can squeeze the spectators into the rest of a small cell, which can cost more than on a wide face at this coverage. Only a metal atom that is added, bare or in a complex, may bond to spectators, and not if one of its ligands is their like. Any other bond to one counts as another species, and so as another step. Whether such a layer would form, or last at a process's temperature, isn't tested here.", "the_layer_alone_in_rev-vdW-DF2": {"copies_by_their_bonds": {"N to 2 Al and 1 Sc": 7, "N to 3 Al and 1 Sc": 4, "N to 3 Al and 2 Sc": 2, "N to 3 Al": 1}, "copies_under_a_slab_atom": 6, "it_rebuilds_the_face": "It moves atoms of the slab by up to about 1.8 Å."}, "known_errors": ["Against 9 binding energies of H, O and small molecules on Ru, Rh and Ir, derived from measurements, the mean absolute error was 0.33 eV (29% of the mean size) in rev-vdW-DF2, 0.49 (43%) in r²SCAN+rVV10, 0.33 (29%) in optB88-vdW and 0.29 (25%) in RPBE. In rev-vdW-DF2, all of them were too strong. RPBE's error is mostly that of NH₃ and two alkanes, which it binds too weakly or not at all. In rev-vdW-DF2, 7 differences between them of over 0.2 eV (0.61 on average) were 25% off, and 100% had the right sign. So rev-vdW-DF2 missed our pass mark (0.2 eV and 25%, with differences under 50% off and 85% right in sign). Trends between faces are barely tested. No measured case had a halogen, a precursor or a large ligand, or was on Mo or a compound.", "That check is of clean faces. Among spectators only two values were checked, water's binding among O on Ru and CO's barrier to burning among O on Rh (with 0.44 of a layer, against the measured 0.5), and the mean absolute error was 0.18 eV (20% of the mean size) in rev-vdW-DF2, 0.33 (37%) in r²SCAN+rVV10, 0.18 (21%) in optB88-vdW and 0.27 (30%) in RPBE. These are too few for a pass.", "A lower arrangement may exist. A fragment that is no step's reactant has seldom had such a start.", "Of 161 random states and tops on covered faces, a search twice as long from another seed found one lower by over 0.1 eV for 29 (18%), by 1.12 eV at most, and only a higher one for 25. It found one for 1 of the 2 that had none.", "In 14 random cases with no spin in the narrower cells, VASP's r²SCAN+rVV10 gave the saddles' heights over their two ends within 0.008 eV of this program's on average (1.0% of their mean size), and 0.04 eV at worst."], "search": "The learned potential PET-MAD relaxed 64 starts, and then 32 changes to the lowest. Some were set aside, as one of the slab's atoms left its site (1 start). Another learned potential relaxed the lowest again. DFT relaxed 3 of the proposed structures.", "reaction": "I(g) → I*", "its_energy_eV": {"covered": {"rev-vdW-DF2": -3.63, "r²SCAN+rVV10": -3.77, "optB88-vdW": -3.56, "RPBE": -2.88, "range": "0.89 eV, 26% of their mean size (0.21 eV without RPBE)", "signs": "agree"}, "clean": {"rev-vdW-DF2": -3.06, "r²SCAN+rVV10": -3.1, "optB88-vdW": -3.06, "RPBE": -2.51}}, "rise_from_the_clean_face_eV": {"rev-vdW-DF2": -0.57, "r²SCAN+rVV10": -0.67, "optB88-vdW": -0.5, "RPBE": -0.36, "range": "0.31 eV, 59% of their mean size (0.17 eV without RPBE)", "signs": "agree"}, "in_rev-vdW-DF2": {"bonded": "I to 2 Al and 1 Sc", "bonded_on_the_clean_face": "I to 2 Al and 1 Sc", "bonds_to_the_slab_Å": {"I1–Al(s)": [2.75, 2.79], "I1–Sc(s)": [3.38]}, "bader_charge_e": "not given, as its basins were doubtful", "work_function_eV": {"the_layer_alone": 4.31, "with_it": 4.2}, "wavenumbers_cm-1": "49 58 118", "to_the_nearest_spectators_Å": ["I1–N(l) 3.48", "I1–N(l) 3.60", "I1–N(l) 3.62"], "structure_Å": "I1 0.00 0.00 1.19; Sc(s) -1.48 -1.02 -1.67; Al(s) 1.68 -0.99 -0.75; Al(s) 0.57 1.54 -1.07; N(l) 2.28 0.72 -1.34; N(l) 0.48 -1.76 -1.92; N(l) -0.66 0.84 -2.27"}, "notes_on_the_results": {"doubts": ["I*, with the layer, moves an atom of the slab by about 1.39 Å, so it doesn't simply lie on the face as that was cut."]}, "run_times": ["a search for a fragment's layers with the learned potential PET-MAD (84 atoms): 2,096 s on 16 vCPUs (AMD EPYC).", "anneals by molecular dynamics, and relaxations with a learned potential, and not DFT (78 atoms): 78 s on one shared H100.", "relaxations with a learned potential, and not DFT, 2 runs (78 to 79 atoms): 1 s each on one shared H100.", "rev-vdW-DF2 relaxation of a slab in our DFT code, 8 runs (78 to 79 atoms): 49 to 220 s each on 16 vCPUs (AMD EPYC, Intel Xeon).", "rev-vdW-DF2 single point on a slab in our DFT code, with a search for lower electronic states, 4 runs (78 to 79 atoms): 13 to 214 s each on 16 vCPUs (AMD EPYC).", "a search for a fragment's poses with the learned potential PET-MAD (65 atoms): 50 s on 16 vCPUs (AMD EPYC).", "a search for a fragment's poses among spectators with the learned potential PET-MAD (79 atoms): 216 s on 16 vCPUs (AMD EPYC).", "r²SCAN+rVV10 single point on a slab in our DFT code, with a search for lower electronic states, 2 runs (78 to 79 atoms): 238 to 256 s each on 16 vCPUs (Intel Xeon).", "optB88-vdW single point on a slab in our DFT code, with a search for lower electronic states, 2 runs (78 to 79 atoms): 42 to 77 s each on 16 vCPUs (AMD EPYC, Intel Xeon).", "RPBE single point on a slab in our DFT code, with a search for lower electronic states, 2 runs (78 to 79 atoms): 22 to 72 s each on 16 vCPUs (AMD EPYC, Intel Xeon).", "rev-vdW-DF2 force constants of an adsorbate by finite differences in our DFT code (79 atoms): 203 s on 16 vCPUs (Intel Xeon)."]}